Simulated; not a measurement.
{"formula": "HfMoSn", "space_group": "I4mm", "property": "plasma frequency and Fermi velocity", "method": {"name": "r²SCAN", "program": "The DFT code and BoltzTraP2 26.3.1", "known_error": "In our tests on 28 metals, its plasma frequencies missed the measured ones by 13% in the median and were mostly too high, most of all in the magnets Fe and FeSn, at 1.7 and 2.6 times the measured."}, "notes": ["BoltzTraP2 interpolated the bands from 840 irreducible k-points. The sums over the Fermi surface are at 300 K, without spin–orbit coupling. The plasma frequency is Drude's, unscreened. All electrons are taken to have one mean free path λ, which isn't calculated. Correlations that make electrons heavier are left out."], "caution": "Some of these results are doubtful; see the notes after them.", "structure": {"cell": {"a": 3.545, "c": 9.164}, "sites": [["Hf", "2a", 0, 0, 0], ["Mo", "2a", 0, 0, 0.3441], ["Sn", "2a", 0, 0, 0.6817]], "relaxed_in": "r²SCAN", "starting_structure": "a calculated one from the Alexandria database"}, "values": {"plasma_frequency_eV": 0.72, "rms_fermi_velocity_1e5_m_per_s": 2.0, "resistivity_times_mean_free_path_1e-16_ohm_m2": 220, "lowest_plasma_frequency_eV": 0.67, "highest_plasma_frequency_eV": 0.8, "resistivity_times_mean_free_path_along_best_axis_1e-16_ohm_m2": 182, "resistivity_times_mean_free_path_along_worst_axis_1e-16_ohm_m2": 246}, "ground_state": {"method": "r²SCAN", "program": "dft", "energy_above_hull_meV_per_atom": 80, "magnetic_order": "none"}, "notes_on_the_results": {"notes": ["The plasma frequency is 0.67 eV in the ab plane and 0.80 along c, with a root mean square of 0.72. On their own k-mesh, these sums have 0.096 states per eV and atom at the Fermi level.", "The resistivity times λ is 246 × 10⁻¹⁶ Ω m² in the ab plane and 182 along c, with a harmonic mean of 220.", "In this method it has few carriers, whose number rests on a slight overlap of the bands, so these figures are only rough.", "The remaining notes are on the crystal's structure and ground state.", "The ground state's bands, in r²SCAN, touch or overlap only slightly, and that functional can close a real gap.", "Spin–orbit coupling takes the ground state's density of states at the Fermi level from 0.13 to 0.17 per eV per atom."]}, "run_times": {"this_property": ["r²SCAN single point with band energies, 5 runs (3 atoms, 864 k-points): from 10 s (bands at 153 k-points) to 22 s (bands at 840 k-points) on 4 vCPUs (AMD EPYC), summing to 71 s.", "BoltzTraP2, band interpolation and Boltzmann transport, 3 runs (3 atoms, 2 bands): from 3 s (153 irreducible k-points) to 6 s (840 irreducible k-points) on 4 vCPUs (AMD EPYC), summing to 12 s.", "Together these used 5.5 vCPU-minutes."]}}